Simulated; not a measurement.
{"property": "formation energy and charge levels of a defect in a 2D semiconductor or insulator", "host": "monolayer MoTe₂ (2H)", "formula": "MoTe2", "defect": "Sc on a site of Mo beside an adatom of H", "symbol": "Sc_Mo–H_ad", "series": ["Atoms on a site of Mo, beside an adatom of H, in monolayer MoTe₂, with what is put in changing", "Monolayers with Sc on the site of a cation beside H as an adatom, with the host changing"], "method": "Plane-wave PAW DFT in our DFT code, on a free-standing monolayer that repeats only in its plane, with no symmetry and no vibrations. r²SCAN+rVV10 made 111 rough relaxations in a cell of 36 sites at one k-point, from different sites, remade bonds, random moves and net spins, and from the lowest neutral shapes among 120 relaxations in a learned potential. The search had no starts from the learned potential PET-MAD. In 3,051 other cases its starts gave a neutral form over 0.1 eV (4% of a typical gap) below the other first starts' in 1.0%, and such a form of another defect in 2.4%. That test covered only neutral states. r²SCAN+rVV10 relaxed the lowest few at each charge in the main cell of 108 sites at Γ, and HSE06, which has no dispersion here, relaxed the lowest few of those, and each charge's shape at the next. r²SCAN+rVV10 also tried HSE06's lowest. rev-vdW-DF2 relaxed only r²SCAN+rVV10's lowest, or failing that HSE06's. Each of these three functionals has its own lattice, which is held. Forces were brought under 0.025 eV/Å. The charges from −2 to +2 were tried. The screened hybrid is a single point on HSE06's structure. It is r²SCAN with a share of exact exchange that follows the sheet's calculated screening, from 5% at short range to 100% at long range. Spin–orbit coupling is only in the values that name it, which are single points with any moment along the normal. Each listed charge's lowest state in the main cell was tested by our DFT code's search for lower electronic states. A charged cell is corrected to a lone defect by our own form of the dielectric-slab correction (after Komsa and others, Phys. Rev. X 4, 031044), with r²SCAN+rVV10's static polarisabilities and the far atoms' potentials.", "lab_check_and_known_error": "This kind missed its lab check for levels, sites and ionisation energies, and passed it for the type of doping. The levels were measured by tunnelling in Mo and W dichalcogenides on substrates, while these sheets are free, and are themselves uncertain by 0.1 to 0.35 eV. With spin–orbit shifts added, HSE06's one-electron levels missed 21 measured depths by 0.30 eV on average (14% of the gap, against a mark of 10%), mostly by being shallower, and ordered 87% of clearly different pairs rightly. Its charge transition levels missed 12 by 0.29 eV (15%), the screened hybrid's by 0.27 (14%), and both ordered only 55% rightly. HSE06 had the measured type of doping in 24 of 26 cases, and the site, shape or spin in 10 of 14, some of them measured on thicker crystals, and two hosts' ionisation energies missed by 3% on average. Before doubtful measurements were set aside those were 25 of 29, 10 of 15 and, for three hosts, 6%. No formation energy was checked against a measurement. In r²SCAN+rVV10, and mostly in Mo and W dichalcogenides, a cell about twice as large moved formation energies and levels by 0.02 eV on average (under 1% of the mean energy or gap), though a shallow carrier's can move by 0.2. In that functional VASP repeated 49 formation energies to 0.02 eV on average (0.7% of their mean size), and 99 levels to under 0.01 eV (0.3% of the gap). In 59 cases from across this kind, a search with three times the starts found an HSE06 state that was over 0.1 eV lower (4% of a typical gap) at 10 of 195 charges, by up to 0.85 eV, though at none in a Mo or W dichalcogenide.", "definitions": "A defect counts as named while its guests stay near their sites and no other atom leaves its own by most of a bond. Other defects of the same atoms, such as swaps, weren't searched in full. Charge transition levels are thermodynamic, between the lowest shapes and spins found at each charge, and include the weakly screened energy of charging a sheet in vacuum. Of the band gaps, only the screened hybrid's and G₀W₀'s have that energy too, so a level just beyond another method's edge (a negative depth) can be inside a free sheet's gap. The screened hybrid's depths can be a few tenths of an eV too large, as its gap is mostly wider than G₀W₀'s and lacks spin–orbit coupling. A substrate or a dielectric would narrow the gap, and make donors and acceptors shallower. A carrier spreads over the cell if its mean weight on the outer half of the atoms is over 60% of that on all. A charge that is only such a carrier isn't counted, and a method that doesn't hold a charge has no value for its levels. A defect that is positive at mid-gap acts as a donor, and one that is negative as an acceptor, while a neutral one may still be a deep trap. There two charges are given where a level lies within 0.1 eV, and a neutral defect's spread carrier counts as given up. The screening length is 2π times the in-plane polarisability. One-electron levels are Kohn–Sham eigenvalues above that method's valence band, aligned by the far atoms with no charge correction. They're among the ten bands on either side of the last filled one, less those that spread over the cell. Without spin or spin–orbit coupling each holds two electrons. HSE06's solid reservoirs have r²SCAN+rVV10's cells, which are scaled to its own minimum unless they hold layers, chains or molecules. In a limit that is rich in one of the host's elements, the monolayer sets the other's, and no further compound is considered. A method in which the monolayer is unstable against its elements has no such limits. Heights count from the bent sheet, and nearest atoms are in Å from the defect's middle, with z along the normal. Moments are Hirshfeld's. A small v is a vacancy.", "notes": ["In HSE06 and r²SCAN+rVV10 neutral Sc_Mo–H_ad is metastable, since the same atoms are lower as another defect, which is described at the end. No barrier between them was calculated, and no other neutral value is of that form.", "Sc_Mo–H_ad(+1) has another spin within 0.05 eV in HSE06, so its spin is undecided.", "Sc_Mo–H_ad(+1) has opposed moments in HSE06, which favours them, so it may be a broken-symmetry stand-in for the true spin state. Its largest moment is 0.6 μB there, and 0.5 in r²SCAN+rVV10.", "Sc_Mo–H_ad(0) has another spin within 0.05 eV in HSE06, so its spin is undecided.", "Sc_Mo–H_ad(0) ended with other moments in r²SCAN+rVV10 with spin–orbit coupling than it started with.", "Sc_Mo–H_ad(-1) has opposed moments in HSE06, which favours them, so it may be a broken-symmetry stand-in for the true spin state. Its largest moment is 0.6 μB there, and 0.5 in r²SCAN+rVV10.", "In HSE06 the level to the charge +2 lies well inside the valence band, and isn't listed.", "In HSE06 the charge +1 is stable over less than 0.15 eV, which is within the method's error.", "In HSE06 the charge -2 is stable over less than 0.15 eV, which is within the method's error."], "host_values": {"lattice_constants_Å": {"HSE06": [3.512], "r²SCAN+rVV10": [3.54], "rev-vdW-DF2": [3.538]}, "bonds_in_HSE06_Å": {"Mo–Te": [2.7]}, "band_gap_eV": {"HSE06": 1.57, "screened hybrid": 1.9, "r²SCAN+rVV10": 1.17, "rev-vdW-DF2": 1.11, "r²SCAN+rVV10 with spin–orbit coupling": 1.04, "G₀W₀ from r²SCAN, on HSE06's structure": 1.67}, "valence_band_from_the_vacuum_eV": {"HSE06": -5.22, "screened hybrid": -5.4, "r²SCAN+rVV10": -5.08, "rev-vdW-DF2": -5.08, "r²SCAN+rVV10 with spin–orbit coupling": -4.95}, "static_screening_length_in_r²SCAN+rVV10_Å": 67.6, "carriers_trapped_by_the_perfect_sheet": {"about": "In the same cells and methods, the sheet with no defect was searched for a pair of holes or of electrons that traps itself, from joined atoms and broken bonds, and in HSE06 for a single carrier, from a few distortions. A positive depth means that they are lower trapped than in the band, and a negative one that the state is metastable. No barrier to trapping was calculated, and none of this was checked against a measurement.", "states": [{"carriers": "an electron", "structure_in_HSE06": "No bond is made or broken. The largest moment is 0.78 μB, on Mo.", "transition": "(0/-1)", "below_the_conduction_band_eV": {"HSE06": -0.06, "screened hybrid": 0.02}}, {"carriers": "two electrons", "structure_in_HSE06": "No bond is made or broken. The largest moment is 0.80 μB, on Mo.", "transition": "(0/-2)", "below_the_conduction_band_eV": {"HSE06": -0.33, "screened hybrid": -0.24}}]}, "formation_energy_eV_per_formula_unit": {"HSE06": -1.0, "r²SCAN+rVV10": -0.66, "rev-vdW-DF2": -0.53}}, "formation_energy_when_neutral_eV": {"caution": "Some of these results are doubtful; see the notes after them.", "from hcp Sc, H₂ gas and bcc Mo": {"HSE06": -0.06, "r²SCAN+rVV10": -0.25, "rev-vdW-DF2": -0.05}, "on the two limits": "They are lower bounds, since a guest's own compounds with the host's elements may form first, which can raise them by several eV.", "Mo-rich, with Sc from hcp Sc and H from H₂ gas": {"HSE06": -0.06, "r²SCAN+rVV10": -0.25, "rev-vdW-DF2": -0.05}, "Te-rich, with Sc from hcp Sc and H from H₂ gas": {"HSE06": -1.06, "r²SCAN+rVV10": -0.91, "rev-vdW-DF2": -0.58}, "notes_on_the_results": {"caution": ["At the charge 0 the same atoms were 1.0 eV lower as another defect, in HSE06, which isn't counted."]}}, "energy_to_part_it_into_its_two_neutral_defects_eV": {"HSE06": 1.02, "r²SCAN+rVV10": 1.01, "rev-vdW-DF2": 1.16}, "charge_with_the_Fermi_level_at_mid_gap": {"HSE06": "-1", "screened hybrid": "0 or -1", "r²SCAN+rVV10": "0 or -1", "rev-vdW-DF2": "0 or -1"}, "charges_stable_within_the_gap": {"HSE06": [1, 0, -1, -2], "screened hybrid": [1, 0, -1, -2]}, "charge_transition_levels": [{"transition": "(+1/0)", "caution": "Some of these results are doubtful; see the notes after them.", "from_the_vacuum_eV": {"HSE06": -5.15, "screened hybrid": -5.13, "r²SCAN+rVV10": -5.15, "rev-vdW-DF2": -5.21, "r²SCAN+rVV10 with spin–orbit coupling": -5.12}, "above_the_valence_band_eV": {"HSE06": 0.06, "screened hybrid": 0.27, "r²SCAN+rVV10": -0.08, "rev-vdW-DF2": -0.13, "r²SCAN+rVV10 with spin–orbit coupling": -0.18}, "below_the_conduction_band_eV": {"HSE06": 1.5, "screened hybrid": 1.63, "r²SCAN+rVV10": 1.25, "rev-vdW-DF2": 1.23, "r²SCAN+rVV10 with spin–orbit coupling": 1.21}, "notes_on_the_results": {"caution": ["At the charge 0 the same atoms were 1.0 eV lower as another defect, in HSE06, which isn't counted."]}}, {"transition": "(0/-1)", "caution": "Some of these results are doubtful; see the notes after them.", "from_the_vacuum_eV": {"HSE06": -4.56, "screened hybrid": -4.53, "r²SCAN+rVV10": -4.57, "rev-vdW-DF2": -4.62, "r²SCAN+rVV10 with spin–orbit coupling": -4.54}, "above_the_valence_band_eV": {"HSE06": 0.66, "screened hybrid": 0.86, "r²SCAN+rVV10": 0.5, "rev-vdW-DF2": 0.46, "r²SCAN+rVV10 with spin–orbit coupling": 0.4}, "below_the_conduction_band_eV": {"HSE06": 0.91, "screened hybrid": 1.04, "r²SCAN+rVV10": 0.67, "rev-vdW-DF2": 0.64, "r²SCAN+rVV10 with spin–orbit coupling": 0.64}, "notes_on_the_results": {"caution": ["At the charge 0 the same atoms were 1.0 eV lower as another defect, in HSE06, which isn't counted. At the charge -1 the same atoms were 0.9 eV lower as another defect, in r²SCAN+rVV10's rough search, which isn't counted."]}}, {"transition": "(-1/-2)", "caution": "Some of these results are doubtful; see the notes after them.", "from_the_vacuum_eV": {"HSE06": -3.78, "screened hybrid": -3.81, "r²SCAN+rVV10": -3.86, "rev-vdW-DF2": -3.91, "r²SCAN+rVV10 with spin–orbit coupling": -3.83}, "above_the_valence_band_eV": {"HSE06": 1.43, "screened hybrid": 1.59, "r²SCAN+rVV10": 1.22, "rev-vdW-DF2": 1.17, "r²SCAN+rVV10 with spin–orbit coupling": 1.11}, "below_the_conduction_band_eV": {"HSE06": 0.14, "screened hybrid": 0.32, "r²SCAN+rVV10": -0.05, "rev-vdW-DF2": -0.06, "r²SCAN+rVV10 with spin–orbit coupling": -0.07}, "notes_on_the_results": {"caution": ["At the charge -1 the same atoms were 0.9 eV lower as another defect, in r²SCAN+rVV10's rough search, which isn't counted. At the charge -2 the same atoms were 0.8 eV lower as another defect, in r²SCAN+rVV10's rough search, which isn't counted."]}}], "agreement_of_the_methods": "HSE06, r²SCAN+rVV10 and rev-vdW-DF2 agree on the sign of the formation energy from the elements, and span 0.20 eV, or 80% of the largest. HSE06, screened hybrid, r²SCAN+rVV10 and rev-vdW-DF2 agree on its charge at mid-gap, though a level lies close to there. From the vacuum, the 4 functionals' (+1/0) levels span 0.08 eV, or 5% of HSE06's gap. From the vacuum, the 4 functionals' (0/-1) levels span 0.09 eV, or 6% of HSE06's gap. From the vacuum, the 4 functionals' (-1/-2) levels span 0.13 eV, or 8% of HSE06's gap.", "states": [{"charge": 1, "method": "HSE06", "net_spin_μB": 1, "structure": "One Sc lies on a site of Mo, with 1 H at 2.03 Å, 6 Te at 2.80, 2.82, 2.84 (×2), 2.88 and 3.03 Å and 6 Mo at 3.64 (×3), 3.66 (×2) and 3.69 Å. One H lies 1.88 Å along the normal and 0.74 Å sideways from a site of Mo, with 1 Te at 1.81 Å and 1 Sc at 2.03 Å. The Sc and the H are 2.03 Å apart.", "largest_moments_μB": ["Mo 0.64", "Mo -0.58", "Mo 0.57", "Mo 0.44", "Mo -0.40", "Mo 0.32", "Mo -0.14"], "Bader_charges_e": ["Sc +1.59", "H -0.25"], "one_electron_levels_in_the_gap_eV": {"HSE06": ["0.68: up, empty, 64% on Mo, 28% on Te, 6% on Sc", "1.19: up, empty, 72% on Mo, 27% on Te", "1.52: up, empty, 58% on Mo, 39% on Te", "0.66: down, empty, 67% on Mo, 27% on Te, 6% on Sc", "0.74: down, empty, 62% on Mo, 29% on Te, 8% on Sc", "1.34: down, empty, 67% on Mo, 31% on Te"], "r²SCAN+rVV10 with spin–orbit coupling": ["0.17: empty", "0.20: empty", "0.25: empty", "0.83: empty", "0.94: empty"]}, "charge_correction_eV": 0.63, "nearest_atoms": ["Sc 0.22 -0.29 0.02", "H -0.22 0.29 1.91", "Te 0.22 2.05 1.95", "Te -1.69 -1.41 1.86", "Te 0.22 1.88 -1.76", "Te 2.11 -1.37 -1.80", "Te -1.64 -1.37 -1.80", "Te 2.13 -1.39 1.82", "Te -3.28 1.72 1.78", "Mo -1.57 2.93 0.04", "Mo 3.88 -0.34 0.01", "Mo -1.62 -3.44 0.01", "Mo 2.10 -3.43 0.00", "Mo -3.43 -0.35 0.02", "Mo 2.03 2.88 0.04"], "next_states_found": [{"higher_by_eV": {"HSE06": 0.01}, "net_spin_μB": 3, "structure": "One Sc lies on a site of Mo, with 1 H at 2.03 Å, 6 Te at 2.81 (×2), 2.84 (×2), 2.88 and 3.04 Å and 6 Mo at 3.62, 3.64 (×2), 3.66 (×2) and 3.70 Å. One H lies 1.87 Å along the normal and 0.77 Å sideways from a site of Mo, with 1 Te at 1.81 Å and 1 Sc at 2.03 Å. The Sc and the H are 2.02 Å apart."}]}, {"charge": 0, "method": "HSE06", "net_spin_μB": 2, "structure": "One Sc lies on a site of Mo, with 1 H at 2.02 Å, 6 Te at 2.80, 2.83 (×2), 2.84, 2.90 and 2.99 Å and 6 Mo at 3.54, 3.56, 3.64, 3.66 and 3.69 (×2) Å. One H lies 1.90 Å along the normal and 0.72 Å sideways from a site of Mo, with 1 Te at 1.81 Å and 1 Sc at 2.02 Å. The Sc and the H are 2.02 Å apart.", "largest_moments_μB": ["Mo 0.62", "Mo 0.60", "Mo 0.44", "Mo 0.41", "Mo 0.12", "Sc 0.10", "Mo -0.09"], "Bader_charges_e": ["Sc +1.58", "H -0.25"], "one_electron_levels_in_the_gap_eV": {"HSE06": ["0.06: up, filled, 73% on Mo, 24% on Te", "1.15: up, empty, 69% on Mo, 29% on Te", "1.55: up, empty, 58% on Mo, 40% on Te", "0.04: down, filled, 70% on Mo, 26% on Te", "0.75: down, empty, 62% on Mo, 28% on Te, 7% on Sc", "0.89: down, empty, 65% on Mo, 28% on Te, 7% on Sc"], "r²SCAN+rVV10 with spin–orbit coupling": ["0.25: empty", "0.32: empty", "0.98 (×2): empty"]}, "nearest_atoms": ["Sc 0.24 -0.27 0.04", "H -0.24 0.27 1.93", "Te 0.23 2.02 1.96", "Te -1.72 -1.42 1.85", "Te 0.20 1.86 -1.78", "Te -1.66 -1.36 -1.78", "Te 2.08 -1.36 -1.80", "Te 2.10 -1.39 1.86", "Te -3.29 1.72 1.77", "Mo -1.56 2.92 0.04", "Mo 2.03 2.78 0.06", "Mo 3.80 -0.26 0.03", "Mo 2.10 -3.40 0.01", "Mo -1.67 -3.43 0.01", "Mo -3.45 -0.36 0.02"], "next_states_found": [{"higher_by_eV": {"HSE06": 0.01}, "net_spin_μB": 0, "structure": "One Sc lies on a site of Mo, with 1 H at 2.02 Å, 6 Te at 2.80, 2.83 (×2), 2.84, 2.90 and 2.98 Å and 6 Mo at 3.55 (×2), 3.64, 3.66 and 3.69 (×2) Å. One H lies 1.89 Å along the normal and 0.75 Å sideways from a site of Mo, with 1 Te at 1.82 Å and 1 Sc at 2.02 Å. The Sc and the H are 2.02 Å apart. Its moments are opposed (a broken-symmetry state), so this isn't a true gap between multiplets."}, {"higher_by_eV": {"HSE06": 0.09}, "net_spin_μB": 2, "structure": "One Sc lies 0.22 Å sideways from a site of Mo, with 6 Te at 2.79 (×4) and 2.88 (×2) Å and 4 Mo at 3.40 (×2) and 3.64 (×2) Å. One H lies 1.41 Å beyond the sheet's outer plane of atoms, leaning from its nearest atom, with 1 Te at 1.68 Å. The Sc and the H are 4.32 Å apart."}]}, {"charge": -1, "method": "HSE06", "net_spin_μB": 1, "structure": "One Sc lies on a site of Mo, with 1 H at 2.02 Å, 6 Te at 2.79, 2.83 (×2), 2.87 (×2) and 2.97 Å and 6 Mo at 3.58 (×2), 3.60 (×2) and 3.67 (×2) Å. One H lies 1.95 Å along the normal and 0.52 Å sideways from a site of Mo, with 1 Te at 1.80 Å and 1 Sc at 2.02 Å. The Sc and the H are 2.02 Å apart.", "largest_moments_μB": ["Mo 0.62", "Mo 0.56", "Mo -0.33", "Mo 0.29", "Mo -0.26", "Mo 0.23", "Mo -0.11"], "Bader_charges_e": ["Sc +1.57", "H -0.26"], "one_electron_levels_in_the_gap_eV": {"HSE06": ["0.08: up, filled, 69% on Mo, 28% on Te", "0.15: up, filled, 71% on Mo, 25% on Te", "1.35: up, empty, 64% on Mo, 33% on Te", "0.00: down, filled, 60% on Mo, 32% on Te, 6% on Sc", "0.14: down, filled, 70% on Mo, 26% on Te", "1.01: down, empty, 64% on Mo, 29% on Te, 7% on Sc"], "r²SCAN+rVV10 with spin–orbit coupling": ["0.08: filled", "0.12: filled", "0.45: empty", "0.99: empty"]}, "charge_correction_eV": 0.66, "nearest_atoms": ["Sc -0.25 0.05 0.03", "H 0.25 -0.05 1.98", "Te 1.72 -1.09 1.95", "Te -0.27 2.27 1.85", "Te -2.17 -1.04 1.84", "Te 1.58 -1.01 -1.79", "Te -2.12 -1.03 -1.80", "Te -0.26 2.20 -1.80", "Mo 1.52 -3.05 0.05", "Mo 3.34 0.03 0.06", "Mo -2.05 -3.07 0.02", "Mo 1.53 3.19 0.03", "Mo -3.92 -0.06 0.00", "Mo -2.00 3.28 0.01", "Te 3.26 2.09 1.81", "Te -0.28 -4.02 1.82"], "next_states_found": [{"higher_by_eV": {"HSE06": 0.19}, "net_spin_μB": 1, "structure": "One Sc lies 0.20 Å sideways from a site of Mo, with 6 Te at 2.77 (×2), 2.81 (×2), 2.84 and 2.87 Å and 5 Mo at 3.40, 3.46, 3.56, 3.69 and 3.87 Å. One H lies 1.40 Å beyond the sheet's outer plane of atoms, leaning from its nearest atom, with 1 Te at 1.68 Å. The Sc and the H are 4.33 Å apart. Its moments are opposed (a broken-symmetry state), so this isn't a true gap between multiplets."}]}, {"charge": -2, "method": "HSE06", "net_spin_μB": 0, "structure": "One Sc lies on a site of Mo, with 1 H at 2.00 Å, 6 Te at 2.81 (×2), 2.83 (×2) and 2.91 (×2) Å and 6 Mo at 3.59 (×4) and 3.61 (×2) Å. One H lies 1.90 Å along the normal and 0.61 Å sideways from a site of Mo, with 2 Te at 1.99 Å and 1 Sc at 2.00 Å. The Sc and the H are 2.00 Å apart.", "Bader_charges_e": ["Sc +1.57", "H -0.21"], "one_electron_levels_in_the_gap_eV": {"HSE06": ["0.08: filled, 59% on Mo, 32% on Te, 7% on Sc", "0.32: filled, 64% on Mo, 29% on Te, 6% on Sc", "0.37: filled, 62% on Mo, 31% on Te, 6% on Sc"], "r²SCAN+rVV10 with spin–orbit coupling": ["0.04 (×2): filled", "0.18 (×2): filled", "0.28 (×2): filled"]}, "charge_correction_eV": 2.63, "nearest_atoms": ["Sc 0.26 -0.15 0.01", "H -0.26 0.15 1.92", "Te 0.27 2.07 1.89", "Te -1.66 -1.27 1.89", "Te 2.15 -1.24 1.84", "Te 0.26 1.99 -1.81", "Te -1.59 -1.22 -1.81", "Te 2.12 -1.23 -1.82", "Te -3.23 1.86 1.79", "Mo -1.54 -3.26 0.02", "Mo 2.05 2.95 0.03", "Mo 3.87 -0.18 0.01", "Mo 2.09 -3.27 0.01", "Mo -1.50 2.99 0.04", "Mo -3.34 -0.20 0.04"], "next_states_found": [{"higher_by_eV": {"HSE06": 0.17}, "net_spin_μB": 0, "structure": "One Sc lies 0.19 Å sideways from a site of Mo, with 6 Te at 2.79 (×4), 2.83 and 2.86 Å and 6 Mo at 3.46 (×2), 3.61 (×2) and 3.85 (×2) Å. One H lies 1.39 Å beyond the sheet's outer plane of atoms, leaning from its nearest atom, with 1 Te at 1.68 Å. The Sc and the H are 4.35 Å apart."}]}], "lowest_neutral_shapes_of_the_search": [{"method": "r²SCAN+rVV10, roughly, in the small cell", "above_the_lowest_eV": 0.0, "net_spin_μB": 2, "structure": "One Sc lies 0.07 Å sideways from a site of Mo, with 1 H at 2.00 Å, 6 Te at 2.81 (×2), 2.83, 2.86, 2.93 and 2.95 Å and 6 Mo at 3.53, 3.55, 3.66, 3.69 (×2) and 3.70 Å. One H lies 1.86 Å along the normal and 0.76 Å sideways from a site of Mo, with 1 Te at 1.87 Å and 1 Sc at 2.00 Å. The Sc and the H are 2.01 Å apart."}, {"method": "r²SCAN+rVV10, roughly, in the small cell", "above_the_lowest_eV": 0.16, "net_spin_μB": 2, "structure": "One Sc lies 0.23 Å sideways from a site of Mo, with 6 Te at 2.79 (×4), 2.86 and 2.90 Å and 4 Mo at 3.42 (×2) and 3.66 (×2) Å. One H lies 1.43 Å beyond the sheet's outer plane of atoms, leaning from its nearest atom, with 1 Te at 1.68 Å. The Sc and the H are 4.32 Å apart."}, {"method": "r²SCAN+rVV10, roughly, in the small cell", "above_the_lowest_eV": 0.24, "net_spin_μB": 2, "structure": "One Sc lies 0.09 Å sideways from a site of Mo, with 6 Te at 2.81 (×3), 2.83 (×2) and 2.86 Å and 6 Mo at 3.52 (×2), 3.65, 3.68, 3.71 and 3.74 Å. One H lies 0.02 Å beyond the sheet's outer plane of atoms, leaning from its nearest atom, with 1 Mo at 1.75 Å. The Sc and the H are 4.14 Å apart."}, {"method": "r²SCAN+rVV10, roughly, in the small cell", "above_the_lowest_eV": 0.34, "net_spin_μB": 0, "structure": "One Sc lies 0.14 Å sideways from a site of Mo, with 6 Te at 2.78 (×2), 2.84 (×3) and 2.86 Å and 6 Mo at 3.47, 3.52, 3.55, 3.65 and 3.76 (×2) Å. One H lies 0.01 Å beyond the sheet's outer plane of atoms, in line with a site of Mo along the normal, with 1 Mo at 1.72 Å. The Sc and the H are 4.14 Å apart."}], "the_same_neutral_atoms_as_another_defect": {"lower_by_eV": {"HSE06": 1.02, "r²SCAN+rVV10": 1.0}, "method": "HSE06", "net_spin_μB": 2, "structure": "One Sc lies on a site of Mo, with 1 H at 2.22 Å, 6 Te at 2.83 (×4) and 2.85 (×2) Å and 6 Mo at 3.53 (×2), 3.62 (×2) and 3.67 (×2) Å. One H lies in the sheet's middle plane, bridging two atoms, with 2 Mo at 1.91 Å and 1 Sc at 2.22 Å. The Sc and the H are 2.22 Å apart."}, "run_times": ["r²SCAN+rVV10 single point in our DFT code (36 atoms): 14 s on 4 vCPUs (AMD EPYC).", "r²SCAN+rVV10 rough relaxations of the search, up to eight in turn, in our DFT code, 18 runs (37 atoms): 65 to 1,616 s each on 4 vCPUs (AMD EPYC 9755).", "relaxations with a learned potential, and not DFT (37 atoms): 9 s on one shared H100.", "r²SCAN+rVV10 single point in our DFT code, 6 runs (108 to 109 atoms): 46 to 345 s each on 16 vCPUs (AMD EPYC, AMD EPYC 9755).", "r²SCAN+rVV10 relaxation in our DFT code, 20 runs (109 atoms): 180 to 1,644 s each on 16 vCPUs (AMD EPYC 9755, Intel Xeon 6975P-C).", "HSE06 single point in our DFT code (108 atoms): 408 s on 16 vCPUs (AMD EPYC).", "HSE06 relaxation in our DFT code, 23 runs (109 atoms): 18 to 103 s each on one H100.", "r²SCAN+rVV10 search for a lower electronic state in our DFT code, 5 runs (109 atoms): 1,020 to 1,782 s each on 16 vCPUs (AMD EPYC 9755).", "HSE06 search for a lower electronic state in our DFT code, 8 runs (109 atoms): 80 to 293 s each on one H100.", "screened hybrid single point in our DFT code (108 atoms): 43 s on one H200.", "screened hybrid single point with a search for a lower electronic state in our DFT code, 5 runs (109 atoms): 67 to 199 s each on one H100.", "rev-vdW-DF2 single point in our DFT code (108 atoms): 52 s on 16 vCPUs (AMD EPYC).", "rev-vdW-DF2 relaxation with a search for a lower electronic state in our DFT code, 5 runs (109 atoms): 155 to 1,093 s each on 16 vCPUs (AMD EPYC 9755, Intel Xeon 6975P-C).", "r²SCAN+rVV10 spin–orbit single point in our DFT code (108 atoms): 17 s on one H100.", "r²SCAN+rVV10 spin–orbit single point with a search for a lower electronic state in our DFT code, 4 runs (109 atoms): 34 to 145 s each on one H100.", "r²SCAN+rVV10 search for a lower electronic state in our DFT code, in which at least one calculation stopped for want of memory (109 atoms): 739 s on 16 vCPUs (AMD EPYC 9755).", "r²SCAN+rVV10 search for a lower electronic state in our DFT code (109 atoms): 69 s on one H100."]}